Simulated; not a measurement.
{"formula": "SrBiF6", "space_group": "R-3m", "property": "relaxed structure and formation energy", "method": {"name": "r²SCAN+rVV10", "program": "dft", "known_error": "On layered crystals in our tests, it missed measured formation enthalpies by 0.08 eV per atom and volumes by 1.9% on average; but in 131 F-rich crystals, r²SCAN+rVV10, mostly without a U, made every volume smaller than the measured one, by 6% on average. Its competing phases and elements may have used any of our builds. Put on one zero, their energies agreed within 0.13 meV per atom in nine of ten, but about one magnetic run in fifty ended in another state."}, "notes": ["The values with spin–orbit coupling rest on a further run, with no atom moved and the spins started along c. All the others leave it out. In our tests on four compounds of Pb, formation energies lay 0.12 eV per atom below measured enthalpies on average without the coupling, and 0.03 below with it.", "The hull is built from a list of measured and predicted phases of these elements, in the same method. Most of those were relaxed by a learned potential and then loosely by DFT, which in a few left the potential's cell as it was.", "Without spin–orbit coupling, which lowers free atoms of Tl, Pb, Bi and Po, the cohesive energy is too high.", "The states at the Fermi level are averaged over about 0.1 eV.", "The formation energy is relative to fcc Sr (ferromagnetic in r²SCAN+rVV10, unlike the real metal; the moments lower that metal by about 8 meV per Sr atom), rhombohedral Bi and F₂ molecules.", "Without a U, r²SCAN+rVV10 can turn an insulating oxide or halide with moments into a metal.", "r²SCAN+rVV10 can give a metal moments that are too large, or that the real one lacks, and can choose the wrong order."], "caution": "Some of these results are doubtful; see the notes after them.", "structure": {"cell": {"a": 7.329, "c": 7.577}, "sites": [["Sr", "3a", 0, 0, 0], ["Bi", "3b", 0, 0, 0.5], ["F", "18h", 0.1259, 0.8741, 0.685]], "relaxed_in": "r²SCAN+rVV10", "before_relaxation": {"source": "a calculated one from the Alexandria database", "space_group": "C2/m", "cell": {"a": 6.012, "b": 8.615, "c": 5.757, "beta": 100.42}, "sites": [["Sr", "2a", 0, 0, 0], ["Bi", "2d", 0, 0.5, 0.5], ["F", "4i", 0.2292, 0, 0.6998], ["F", "8j", 0.1945, 0.3391, 0.7496]]}}, "values": {"formation_energy_eV_per_atom": -2.932, "energy_above_hull_meV_per_atom": 149, "cohesive_energy_eV_per_atom": 4.16, "band_gap_eV": 0.0, "states_at_fermi_level_per_eV_per_atom": 0.15, "unenhanced_sommerfeld_coefficient_mJ_per_K2_per_mol_of_atoms": 0.35, "density_g_per_cm3": 5.8, "volume_Å3_per_atom": 14.68, "magnetic_order": "ferromagnetic", "kind_of_order_is_decided_in_this_method": false, "net_moment_μB_per_formula_unit": 0.87, "formation_energy_with_spin_orbit_eV_per_atom": -2.863, "band_gap_with_spin_orbit_eV": 0.0, "states_at_fermi_level_with_spin_orbit_per_eV_per_atom": 0.15, "dimensions_of_bonding": 3, "is_polar": false, "nearest_neighbours_Å": {"Bi–F": 2.13, "Sr–F": 2.64}, "neighbours": {"Sr": "12 F (6 at 2.64 and 6 at 2.87 Å)", "Bi": "6 F at 2.13 Å [BiF₆ octahedron, angles 81 to 99°]", "F": "1 Bi at 2.13 Å and 2 Sr at 2.64 and 2.87 Å"}, "shortest_distances_of_other_pairs_Å": {"Sr–Bi": 3.79}, "lowest_mixture_of_other_formulas": [{"formula": "SrBiF7", "space_group": "P2_1/m", "share_of_atoms": 0.562, "formation_energy_eV_per_atom": -2.848, "structure_is_by_analogy": true}, {"formula": "Sr4Bi3F17", "space_group": "P1", "share_of_atoms": 0.375, "formation_energy_eV_per_atom": -3.498, "structure_is_by_analogy": true}, {"formula": "BiF3", "space_group": "Pnma", "share_of_atoms": 0.062, "formation_energy_eV_per_atom": -2.671, "structure_is_from": "the Materials Project"}], "energy_above_that_mixture_meV_per_atom": 149}, "notes_on_the_results": {"notes": ["DFT reaches this structure both by itself and after a learned potential has taken the relaxation's first steps. No distortion of lower symmetry was looked for, except any that an order of spins or orbitals brings, so the crystal may be unstable against one.", "The crystal's relaxation began in space group C2/m with 8 atoms in the primitive cell, and ended within 0.03 Å of the higher symmetry of space group R-3m.", "Through its 12 F, Sr shares faces with 2 Bi, edges with 6 Sr, and corners with 6 Bi. Through its 6 F, Bi shares faces with 2 Sr, and corners with 6 Sr.", "The crystal's strongest bonds, judged by their lengths, formed layers before its relaxation, and now form a three-dimensional network. A bond that joins them, Sr–F, has shortened from 3.55 to 2.64 Å.", "Another structure of this formula, one built by analogy in space group R-3, is level with the crystal, and its volume is about 20% larger.", "The magnetic order is undecided, since no order with opposed spins was tried.", "It has no gap, as the valence and conduction bands overlap, by at least 0.61 eV.", "With spin–orbit coupling it has no gap, as the valence and conduction bands, of both spins together, overlap by at least 0.60 eV. Without it there is none, as they overlap by at least 0.61 eV. The two overlaps come from different k-points, so a change in them needn't all be the coupling's.", "By the formula's charges, its Bi has a partly filled s shell, so in the real crystal those ions may split into two valences, and have no moments. In our tests the lowest forms of BaBiO₃, SrBiO₃ and BiO₂ had two Bi sites and no moments."]}, "run_times": {"relaxation_and_ground_state": ["The learned potential PET-MAD, first guess at the structure, which DFT may not use (8 atoms): 18 s on 4 vCPUs (Intel Xeon).", "r²SCAN+rVV10 single point, 3 runs (8 atoms): from 9 s (240 k-points, light settings) to 12 s (63 k-points, spin-polarised) on 4 vCPUs (AMD EPYC), summing to 33 s.", "r²SCAN+rVV10 single point, 2 runs (8 atoms, 240 k-points, spin-polarised, light settings): 7 to 10 s each on 16 vCPUs (AMD EPYC).", "r²SCAN+rVV10 relaxation, 7 runs (8 atoms): from 8 s (128 k-points, spin-polarised, 2 steps) to 33 s (810 k-points, spin-polarised, 2 steps) on 16 vCPUs (AMD EPYC), summing to 2.3 min.", "r²SCAN+rVV10 single point with band energies, 4 runs (8 atoms, 810 k-points, spin-polarised): from 14 s (bands at 15 k-points) to 23 s (bands at 573 k-points) on 16 vCPUs (AMD EPYC), summing to 72 s.", "r²SCAN+rVV10 single point with density of states (8 atoms, 196 k-points, 1,568-point k-mesh for the density of states, spin-polarised): 11 s on 16 vCPUs (AMD EPYC).", "r²SCAN+rVV10+SOC single point with density of states (8 atoms, 196 k-points, 1,568-point k-mesh for the density of states): 81 s on 16 vCPUs (AMD EPYC).", "r²SCAN+rVV10+SOC single point with band energies (8 atoms, 196 k-points, bands at 17 k-points): 41 s on 16 vCPUs (AMD EPYC).", "Together these used 99 vCPU-minutes."]}}